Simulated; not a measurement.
{"material": "amorphous SiO₂/largely crystalline HfO₂ with an oxide layer of 50% Bi and 50% Ge", "family": "dipole layers between amorphous silica and largely crystalline hafnia", "design": {"dopant": "Ge", "codopant": "Bi", "share": 50}, "added_cations_1e14_per_cm2": {"Bi": 3.63, "Ge": 3.63}, "method": "Learned potentials made this structure. NEP89 quenched the two films, and PET-MAD relaxed them, and then, with every mass set to 25 u, melted the middle of the stack at 5000 K, held it at 3200 K for 4.5 ps, cooled it to 1400 K in 9 ps and then to 100 K, and relaxed it. r²SCAN at 500 eV (PAW, Γ point, dipole correction) then relaxed it for up to 12 steps, towards 0.12 eV/Å. Atoms tagged 0 stayed where the potentials put them, and those tagged 2 moved as one body. The undoped stacks' and crystalline oxides' values were calculated beforehand in the DFT code, with the same PAW files. A threshold shift is the vacuum step of a blank, which is the same stack with a layer of HfO₂, less this stack's.", "check_against_measurements": "This method missed its check: for six elements, differences between mean shifts were 0.32 V off, where 0.25 was allowed and predicting no change gives 0.44. That supports a large change's direction, and not its size. The other quantities are unchecked. No measured shift was compared for Bi. No measured shift was compared for Ge.", "limits": "There is no silicon channel, gate metal or fixed charge, and the layer was put at the interface by hand. The potentials have no explicit long-range electrostatics. PET-MAD's energies favour large dipoles more than r²SCAN's do, so it probably exaggerates differences between layers. The slab's free faces can set its gap. The melt's height is fixed by an assumed volume for each oxide, which the added thickness mostly repeats.", "note": "This is one small glass. Its step scatters from glass to glass by 0.6 to 1.2 V, depending on the layer, so only the mean of many is a prediction. A state's shares are as the DFT code divides it among the atoms, and another division would give other shares.", "zero_of_the_shifts": "The blank only adds HfO₂ to HfO₂, which should shift nothing, yet its vacuum step lies 0.26 ± 0.05 V from that of the stack with no layer, for an unknown cause. So the zero of these shifts is unsure by about that much, and those from the blank were mostly more negative than the measured ones.", "threshold_shift_of_all_cells_V": {"mean": -0.493, "standard_error": 0.067, "cells": 128, "mean_from_the_stack_with_no_layer": -0.228}, "r2SCAN": {"vacuum_step_hafnia_less_silica_eV": -1.22, "slab_gap_eV": 3.406, "highest_filled_state_shares": {"O": 0.96, "Si": 0.0, "Hf": 0.04, "Ge": 0.0, "Bi": 0.0}, "lowest_empty_state_shares": {"O": 0.46, "Si": 0.01, "Hf": 0.03, "Ge": 0.02, "Bi": 0.47}, "threshold_shift_V": -0.372, "largest_force_left_eV_per_angstrom": 0.036, "dopants": {"Bi": {"effective_coordination_number": 3.23, "oxygen_bond_angstrom": 2.141, "share_of_its_oxygens_on_Si": 0.46, "share_of_its_oxygens_on_Hf": 0.31}, "Ge": {"effective_coordination_number": 3.97, "oxygen_bond_angstrom": 1.753, "share_of_its_oxygens_on_Si": 0.43, "share_of_its_oxygens_on_Hf": 0.14}}, "Si_O_Si_bridges": 40, "oxygens_on_one_Si": 16, "O_O_bonds": 0}, "structure_from_the_learned_potentials": {"cell_angstrom": [10.5, 10.5, 29.0], "elements": "O O O Si O Si O Si O O O Si Si O Si O Si O O Si O O O Si Si O O O Si Si O Si O Si O Si O Si O Si O O Si O Si O O O O Si O O O O O O O O O O Si O Si O Si O O O O O Si O O O O O Hf O Hf Hf Hf Hf O O O O Hf O O Hf O O Hf O O Hf O O Hf O O O Hf O O O O Hf O Hf Hf O O O Hf O Hf O Hf O Hf O O Hf O O O O O O O O O O Hf Hf O Hf O Hf O O Hf O O O Ge O O O Ge Bi O O O O Bi O Ge O Ge O Bi O O Bi", "tags": "0001011001011100000101101101110001101010100110110100101011000011010100011111211122112121222222122211211121212212221112121112222121121121221221121111111111111111111111", "positions_angstrom": [[5.747, 2.725, 7.469], [1.735, 3.892, 5.5], [0.318, 4.396, 7.647], [6.371, 2.904, 8.967], [6.294, 5.914, 7.329], [4.564, 2.647, 11.366], [1.525, 4.24, 9.825], [0.259, 4.372, 6.02], [9.318, 0.576, 5.239], [8.985, 6.313, 15.112], [5.131, 6.697, 5.233], [9.999, 9.661, 10.736], [0.505, 5.215, 9.079], [0.211, 1.182, 15.657], [8.843, 1.992, 5.899], [10.344, 5.91, 5.616], [7.461, 5.685, 8.431], [9.013, 8.357, 5.879], [1.593, 8.544, 7.603], [8.638, 6.734, 10.758], [6.5, 4.325, 5.278], [5.712, 9.386, 9.639], [5.743, 7.875, 20.155], [5.953, 2.95, 5.88], [1.727, 8.11, 9.142], [7.41, 4.25, 14.046], [3.918, 0.04, 8.466], [9.753, 5.692, 10.102], [1.617, 3.762, 11.364], [4.357, 8.996, 8.809], [9.634, 3.344, 5.409], [9.035, 6.769, 6.081], [1.346, 0.962, 8.271], [0.566, 10.294, 16.395], [4.768, 1.057, 11.083], [6.416, 5.857, 5.7], [0.835, 8.968, 10.151], [2.049, 9.017, 6.12], [4.292, 10.116, 14.266], [10.226, 0.905, 8.302], [7.314, 6.487, 9.835], [4.352, 7.884, 7.572], [3.193, 3.701, 6.228], [1.326, 6.581, 8.966], [5.512, 7.256, 15.697], [0.735, 9.336, 5.263], [3.221, 8.324, 9.749], [5.308, 3.421, 10.11], [9.304, 1.963, 7.468], [6.076, 0.28, 10.464], [8.743, 6.346, 7.653], [9.842, 10.011, 7.575], [2.998, 2.926, 11.458], [4.4, 3.028, 5.315], [9.003, 8.326, 10.76], [3.531, 5.275, 6.709], [6.826, 1.417, 9.51], [1.99, 9.552, 15.909], [7.236, 1.981, 5.564], [2.794, 10.474, 6.228], [9.833, 9.723, 5.975], [7.792, 6.409, 5.125], [0.78, 2.707, 15.474], [6.933, 10.355, 11.767], [3.943, 6.858, 6.336], [9.69, 0.505, 9.816], [7.516, 4.09, 8.748], [5.91, 8.678, 16.356], [2.828, 7.73, 5.522], [3.059, 2.506, 7.351], [2.815, 0.906, 7.58], [8.361, 6.303, 12.325], [2.303, 0.16, 20.042], [2.122, 3.001, 16.378], [7.521, 7.907, 18.294], [9.732, 9.427, 16.462], [0.493, 5.535, 23.444], [9.219, 7.937, 20.187], [9.144, 3.941, 18.606], [0.545, 1.36, 19.75], [2.244, 8.199, 22.34], [7.492, 5.535, 23.444], [0.451, 2.914, 18.432], [1.028, 0.252, 17.908], [7.494, 6.788, 21.861], [5.722, 0.079, 19.95], [9.242, 8.198, 22.343], [5.731, 2.584, 20.254], [7.491, 4.064, 22.057], [5.739, 2.948, 22.346], [0.492, 9.314, 22.057], [9.241, 4.387, 23.872], [7.494, 0.283, 23.45], [7.49, 1.537, 21.869], [4.11, 2.647, 18.128], [0.492, 0.282, 23.451], [5.747, 9.636, 23.872], [2.242, 4.385, 23.874], [2.341, 3.859, 18.447], [2.376, 2.71, 20.135], [7.495, 9.316, 22.053], [5.749, 5.384, 19.659], [7.494, 6.513, 19.738], [7.424, 2.804, 18.232], [5.737, 1.58, 23.823], [0.563, 8.204, 18.39], [2.24, 6.828, 23.812], [0.427, 6.679, 19.728], [5.742, 6.83, 23.814], [3.991, 5.535, 23.442], [5.828, 4.402, 17.8], [3.989, 4.062, 22.054], [9.24, 9.634, 23.875], [9.244, 1.578, 23.823], [2.356, 9.222, 18.643], [2.265, 7.903, 20.24], [5.796, 9.138, 18.416], [2.24, 1.575, 23.825], [9.081, 9.171, 18.388], [5.74, 4.39, 23.868], [4.138, 1.325, 19.793], [7.694, 5.261, 18.062], [1.047, 2.673, 13.895], [2.24, 2.945, 22.349], [0.492, 6.787, 21.859], [3.992, 6.788, 21.859], [2.245, 9.633, 23.87], [1.195, 6.109, 15.14], [9.245, 6.828, 23.816], [9.394, 0.204, 19.688], [2.237, 8.292, 13.283], [0.492, 1.535, 21.867], [0.021, 5.533, 17.746], [6.409, 7.085, 14.257], [9.24, 2.947, 22.348], [3.974, 6.5, 19.683], [3.989, 1.536, 21.867], [5.745, 8.199, 22.34], [9.298, 5.373, 20.028], [3.994, 0.282, 23.45], [3.997, 9.315, 22.056], [9.176, 2.652, 20.225], [7.411, 1.365, 19.684], [0.492, 4.062, 22.057], [5.368, 3.199, 15.814], [3.859, 5.15, 18.084], [3.13, 8.833, 14.645], [7.417, 10.438, 18.15], [0.315, 2.776, 11.361], [5.186, 3.115, 12.805], [10.315, 5.532, 15.997], [3.898, 1.566, 16.271], [10.07, 3.754, 15.878], [1.663, 5.043, 12.35], [4.042, 0.024, 18.003], [3.943, 7.414, 15.255], [0.812, 6.765, 13.157], [10.197, 10.242, 12.235], [7.716, 5.963, 13.943], [5.788, 5.894, 16.478], [6.172, 3.025, 14.241], [6.87, 1.433, 14.348], [9.871, 1.781, 12.84], [2.04, 5.414, 19.73], [3.954, 7.971, 18.304], [6.452, 9.948, 13.821]]}, "structure_after_r2SCAN": {"cell_angstrom": [10.5, 10.5, 29.0], "elements": "O O O Si O Si O Si O O O Si Si O Si O Si O O Si O O O Si Si O O O Si Si O Si O Si O Si O Si O Si O O Si O Si O O O O Si O O O O O O O O O O Si O Si O Si O O O O O Si O O O O O Hf O Hf Hf Hf Hf O O O O Hf O O Hf O O Hf O O Hf O O Hf O O O Hf O O O O Hf O Hf Hf O O O Hf O Hf O Hf O Hf O O Hf O O O O O O O O O O Hf Hf O Hf O Hf O O Hf O O O Ge O O O Ge Bi O O O O Bi O Ge O Ge O Bi O O Bi", "tags": "0001011001011100000101101101110001101010100110110100101011000011010100011111211122112121222222122211211121212212221112121112222121121121221221121111111111111111111111", "positions_angstrom": [[5.747, 2.725, 7.469], [1.735, 3.892, 5.5], [0.318, 4.396, 7.647], [6.435, 2.862, 8.932], [6.294, 5.914, 7.329], [4.663, 2.415, 11.29], [1.77, 4.177, 9.674], [0.259, 4.372, 6.02], [9.318, 0.576, 5.239], [9.232, 5.874, 14.943], [5.131, 6.697, 5.233], [10.058, 9.577, 10.701], [0.687, 5.166, 9.038], [0.547, 0.781, 15.358], [8.843, 1.992, 5.899], [10.344, 5.91, 5.616], [7.461, 5.685, 8.431], [9.013, 8.357, 5.879], [1.593, 8.544, 7.603], [8.812, 6.608, 10.685], [6.5, 4.325, 5.278], [5.851, 9.335, 9.423], [6.21, 7.293, 19.754], [5.953, 2.95, 5.88], [1.825, 8.097, 9.133], [7.703, 3.856, 13.658], [3.918, 0.04, 8.466], [9.921, 5.593, 10.017], [1.78, 3.537, 11.159], [4.406, 9.007, 8.768], [9.634, 3.344, 5.409], [9.035, 6.769, 6.081], [1.346, 0.962, 8.271], [0.997, 9.858, 15.968], [5.01, 0.855, 11.021], [6.416, 5.857, 5.7], [0.923, 8.948, 10.129], [2.049, 9.017, 6.12], [4.774, 9.648, 13.818], [10.226, 0.905, 8.302], [7.412, 6.425, 9.867], [4.352, 7.884, 7.572], [3.193, 3.701, 6.228], [1.498, 6.546, 8.979], [5.816, 6.81, 15.357], [0.735, 9.336, 5.263], [3.31, 8.343, 9.75], [5.394, 3.289, 10.11], [9.304, 1.963, 7.468], [6.294, 0.167, 10.288], [8.743, 6.346, 7.653], [9.842, 10.011, 7.575], [3.082, 2.585, 11.256], [4.4, 3.028, 5.315], [9.137, 8.197, 10.708], [3.531, 5.275, 6.709], [6.966, 1.371, 9.369], [2.413, 9.238, 15.348], [7.236, 1.981, 5.564], [2.794, 10.474, 6.228], [9.833, 9.723, 5.975], [7.792, 6.409, 5.125], [1.117, 2.29, 15.14], [7.263, 10.156, 11.465], [3.943, 6.858, 6.336], [9.722, 0.448, 9.819], [7.516, 4.09, 8.748], [6.284, 8.225, 15.983], [2.828, 7.73, 5.522], [3.059, 2.506, 7.351], [2.815, 0.906, 7.58], [8.698, 6.067, 12.217], [2.748, -0.435, 19.651], [2.518, 2.558, 15.952], [7.971, 7.359, 17.871], [10.205, 8.929, 16.042], [0.949, 4.918, 23.03], [9.676, 7.361, 19.754], [9.589, 3.378, 18.193], [1.002, 0.792, 19.336], [2.7, 7.582, 21.925], [7.948, 4.918, 23.03], [0.898, 2.367, 18.03], [1.522, -0.271, 17.485], [7.949, 6.171, 21.446], [6.161, -0.498, 19.54], [9.698, 7.582, 21.928], [6.17, 2.001, 19.827], [7.946, 3.447, 21.642], [6.195, 2.331, 21.932], [0.947, 8.697, 21.642], [9.696, 3.77, 23.457], [7.949, -0.334, 23.036], [7.946, 0.92, 21.454], [4.472, 2.064, 17.746], [0.948, -0.335, 23.036], [6.202, 9.019, 23.458], [2.698, 3.768, 23.46], [2.777, 3.308, 18.062], [2.807, 2.122, 19.736], [7.951, 8.699, 21.639], [6.221, 4.824, 19.258], [7.96, 5.952, 19.321], [7.869, 2.259, 17.826], [6.193, 0.963, 23.408], [1.024, 7.666, 17.97], [2.696, 6.211, 23.398], [0.877, 6.116, 19.312], [6.198, 6.214, 23.4], [4.447, 4.918, 23.028], [6.289, 3.882, 17.399], [4.444, 3.445, 21.64], [9.696, 9.017, 23.46], [9.699, 0.961, 23.408], [2.806, 8.651, 18.246], [2.715, 7.315, 19.822], [6.255, 8.578, 18.033], [2.695, 0.958, 23.411], [9.537, 8.622, 17.959], [6.195, 3.773, 23.454], [4.572, 0.743, 19.388], [8.154, 4.725, 17.622], [1.242, 2.33, 13.546], [2.696, 2.328, 21.935], [0.948, 6.17, 21.445], [4.448, 6.171, 21.445], [2.7, 9.016, 23.455], [1.468, 5.82, 14.842], [9.7, 6.212, 23.402], [9.869, -0.379, 19.261], [2.689, 7.848, 12.821], [0.948, 0.918, 21.453], [0.471, 5.044, 17.42], [6.657, 6.688, 13.896], [9.696, 2.33, 21.934], [4.43, 5.925, 19.285], [4.445, 0.919, 21.453], [6.201, 7.582, 21.926], [9.735, 4.79, 19.633], [4.45, -0.334, 23.036], [4.452, 8.698, 21.642], [9.622, 2.058, 19.799], [7.859, 0.806, 19.266], [0.948, 3.445, 21.643], [5.77, 2.716, 15.574], [4.322, 4.578, 17.706], [3.561, 8.413, 14.184], [7.876, 9.894, 17.745], [0.403, 2.675, 11.066], [5.198, 2.867, 12.767], [10.648, 5.128, 15.697], [4.266, 1.034, 15.896], [10.415, 3.338, 15.606], [1.906, 4.755, 12.215], [4.465, -0.524, 17.576], [4.243, 7.0, 14.953], [1.087, 6.515, 12.882], [10.245, 10.124, 12.21], [7.988, 5.581, 13.746], [6.179, 5.435, 16.085], [6.454, 2.658, 13.955], [7.2, 1.091, 13.924], [9.939, 1.705, 12.577], [2.491, 4.844, 19.338], [4.418, 7.41, 17.922], [6.918, 9.557, 13.482]]}, "run_times": ["melt and quench of 2 cells with the learned potential PET-MAD, 64 runs (166 atoms): 2,166 to 7,622 s each on 4 vCPUs (AMD EPYC, Intel Xeon).", "r²SCAN relaxation, 128 runs (166 atoms): 136 to 1,329 s each on 16 vCPUs (AMD EPYC, Intel Xeon).", "HSE06 single point, 4 runs (166 atoms): 404 to 640 s each on 16 vCPUs (AMD EPYC, Intel Xeon)."]}